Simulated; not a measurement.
{"formula": "CdZnTeSe", "space_group": "R3m", "property": "infrared spectrum", "method": {"name": "r²SCAN+rVV10, from the harmonic vibrations at Γ and the Born charges, with the response to a field in r²SCAN", "program": "dft", "known_error": "In our tests of r²SCAN on 200 measured infrared and Raman lines of 41 crystals, half of the frequencies were within 1.6% and nine in ten within 7%, soft ones worst, but no intensity was compared with a measurement."}, "notes": ["By symmetry, the optical modes are 3A1 + 3E, seen in both Raman and infrared spectra.", "Only a few kinds of bond are examined in naming a mode's motion, so it may also stretch others.", "The lines are at their harmonic, transverse frequencies. Stability away from Γ wasn't calculated. Intensities are areas, averaged over directions and for a mole of the formula as it's written. A relative one has the largest as 100. Brackets give the direction of the field that is absorbed. Only the main shares of the kinetic energy are given.", "The values leave out spin–orbit coupling.", "The remaining notes are on the crystal's structure and ground state.", "Without spin–orbit coupling, a narrow gap in r²SCAN+rVV10 of a compound of Sb, Te, Hg or Tl can be too wide as well as too narrow.", "With spin–orbit coupling a gap in r²SCAN+rVV10 is usually too narrow, so it needn't be nearer the real one than the gap without."], "structure": {"cell": {"a": 4.308, "c": 21.078}, "sites": [["Cd", "3a", 0, 0, 0], ["Zn", "3a", 0, 0, 0.4918], ["Te", "3a", 0, 0, 0.8666], ["Se", "3a", 0, 0, 0.3761]], "relaxed_in": "r²SCAN+rVV10", "starting_structure": "a calculated one from the Alexandria database"}, "values": {"infrared_active_lines": 6, "strongest_line_cm-1": 173, "its_intensity_km_per_mol": 291, "total_intensity_km_per_mol": 603, "highest_polar_longitudinal_frequency_cm-1": 230, "lines": [{"frequency_cm-1": 38, "symmetry": "E (⊥ c)", "relative_intensity": 0, "raman_active": true, "kinetic_energy": "Cd 34%, Te 31%, Zn 18%"}, {"frequency_cm-1": 134, "symmetry": "A1 (∥ c)", "relative_intensity": 10, "raman_active": true, "kinetic_energy": "Cd 51%, Se 26%, Zn 22%"}, {"frequency_cm-1": 153, "symmetry": "A1 (∥ c)", "relative_intensity": 19, "raman_active": true, "kinetic_energy": "Te 66%, Cd 20%"}, {"frequency_cm-1": 173, "symmetry": "E (⊥ c)", "relative_intensity": 100, "raman_active": true, "kinetic_energy": "Se 60%, Cd 35%"}, {"frequency_cm-1": 177, "symmetry": "E (⊥ c)", "relative_intensity": 36, "raman_active": true, "kinetic_energy": "Zn 60%, Te 34%"}, {"frequency_cm-1": 209, "symmetry": "A1 (∥ c)", "relative_intensity": 43, "raman_active": true, "kinetic_energy": "Zn 52%, Se 48%", "motion": "stretches Zn–Se"}]}, "ground_state": {"method": "r²SCAN+rVV10", "program": "dft", "energy_above_hull_meV_per_atom": 32, "magnetic_order": "none"}, "notes_on_the_results": {"notes": ["The Born charges, as means over directions and each element's atoms, are 2.24 for Cd, 2.04 for Zn, −1.97 for Te and −2.31 for Se."]}, "run_times": {"this_property": ["r²SCAN+rVV10 finite-difference Γ-point phonons with their ground state (4 atoms, 196 k-points): 38 s on 16 vCPUs (Intel Xeon).", "r²SCAN DFPT permittivity and Born charges with their ground state (4 atoms, 196 k-points, 784-point k-mesh for the density and further k-points of its own for the field's response): 2.0 min on 4 vCPUs (AMD EPYC).", "Together these used 18 vCPU-minutes."]}}